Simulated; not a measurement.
{"formula": "Y3Pt2Ge3", "space_group": "Cmcm", "property": "relaxed structure and formation energy", "method": {"name": "r²SCAN", "program": "dft", "known_error": "On alloys and other crystals with few anions or none in our tests, it missed measured formation enthalpies by 0.05 eV per atom and volumes by 1.5% on average. Its competing phases and elements may have used any of our builds. Put on one zero, their energies agreed within 0.13 meV per atom in nine of ten, but about one magnetic run in fifty ended in another state."}, "notes": ["A learned potential took the relaxation's first steps, and DFT finished it. No distortion of lower symmetry was looked for, except any that an order of spins or orbitals brings, so the crystal may be unstable against one.", "The values with spin–orbit coupling rest on a further run, with no atom moved. All the others leave it out.", "The hull is built from a list of measured and predicted phases of these elements, in the same method. Most of those were relaxed by a learned potential and then loosely by DFT, which in a few left the potential's cell as it was.", "In our tests the cohesive energies of 22 transition metals missed by 0.4 eV per atom on average, and a compound carries its elements' errors in proportion.", "The states at the Fermi level are averaged over about 0.1 eV.", "A label such as Y1 counts that element's sites, in the structure's order.", "The formation energy is relative to hcp Y (ferromagnetic in r²SCAN, unlike the real metal; the moments lower that metal by about 40 meV per Y atom), fcc Pt and diamond Ge.", "Our list of phases has no other structure of this formula, so none was compared."], "structure": {"cell": {"a": 4.332, "b": 10.455, "c": 14.415}, "sites": [["Y", "4c", 0, 0.1305, 0.25], ["Y", "8f", 0, 0.4056, 0.1089], ["Pt", "8f", 0, 0.3092, 0.6047], ["Ge", "4c", 0, 0.838, 0.25], ["Ge", "8f", 0, 0.1166, 0.0341]], "relaxed_in": "r²SCAN", "before_relaxation": {"source": "a calculated one from the Alexandria database", "space_group": "Cmcm", "cell": {"a": 4.355, "b": 10.51, "c": 14.466}, "sites": [["Y", "4c", 0, 0.1327, 0.25], ["Y", "8f", 0, 0.4084, 0.1097], ["Pt", "8f", 0, 0.3065, 0.6049], ["Ge", "4c", 0, 0.8412, 0.25], ["Ge", "8f", 0, 0.1174, 0.0339]]}}, "values": {"formation_energy_eV_per_atom": -1.174, "energy_above_hull_meV_per_atom": 0, "cohesive_energy_eV_per_atom": 5.59, "band_gap_eV": 0.0, "states_at_fermi_level_per_eV_per_atom": 0.24, "unenhanced_sommerfeld_coefficient_mJ_per_K2_per_mol_of_atoms": 0.56, "density_g_per_cm3": 8.9, "volume_Å3_per_atom": 20.4, "magnetic_order": "none", "formation_energy_with_spin_orbit_eV_per_atom": -1.165, "band_gap_with_spin_orbit_eV": 0.0, "states_at_fermi_level_with_spin_orbit_per_eV_per_atom": 0.24, "dimensions_of_bonding": 3, "is_polar": false, "nearest_neighbours_Å": {"Pt–Ge": 2.52, "Y–Pt": 2.98, "Y–Ge": 3.0}, "neighbours": {"Y1": "5 Ge (1 at 3.06, 2 at 3.07 and 2 at 3.12 Å), 4 Pt at 3.08 Å and 6 Y (2 at 3.52 and 4 at 3.79 Å)", "Y2": "4 Pt (1 at 2.98, 2 at 3.12 and 1 at 3.24 Å), 7 Ge at 3.00 to 3.27 Å and 4 Y (1 at 3.52, 1 at 3.71 and 2 at 3.79 Å)", "Pt": "4 Ge (2 at 2.52, 1 at 2.60 and 1 at 2.84 Å) and 6 Y at 2.98 to 3.24 Å", "Ge1": "2 Pt at 2.60 Å (107° apart) and 7 Y (4 at 3.05, 1 at 3.06 and 2 at 3.07 Å)", "Ge2": "3 Pt (2 at 2.52 and 1 at 2.84 Å), 1 Ge at 2.63 Å and 6 Y at 3.00 to 3.27 Å"}, "shortest_distances_of_other_pairs_Å": {"Pt–Pt": 3.92}, "lowest_mixture_of_other_formulas": [{"formula": "YPtGe", "space_group": "Pmmn", "share_of_atoms": 0.75, "formation_energy_eV_per_atom": -1.237, "structure_is_by_analogy": true}, {"formula": "YGe", "space_group": "Cmcm", "share_of_atoms": 0.25, "formation_energy_eV_per_atom": -0.977, "structure_is_from": "the Materials Project"}], "energy_above_that_mixture_meV_per_atom": -3}, "notes_on_the_results": {"notes": ["The relaxed crystal is itself among the listed phases, one from Alexandria.", "No lower state came from starting with parallel spins.", "Its electrons could fill whole bands, but these overlap the next by at least 1.75 eV."]}, "run_times": {"relaxation_and_ground_state": ["The learned potential PET-MAD, first guess at the structure, which DFT may not use (16 atoms): 13 s on 4 vCPUs (AMD EPYC).", "r²SCAN single point, 5 runs (16 atoms): from 16 s (120 k-points, light settings) to 96 s (120 k-points, spin-polarised, light settings) on 4 vCPUs, summing to 3.3 min.", "r²SCAN relaxation (16 atoms, 120 k-points, 6 steps): 38 s on 4 vCPUs (AMD EPYC 9R45).", "r²SCAN single point with band energies (16 atoms, 180 k-points, bands at 147 k-points): 35 s on 16 vCPUs (Intel Xeon).", "r²SCAN single point with density of states (16 atoms, 54 k-points, 432-point k-mesh for the density of states): 38 s on 4 vCPUs (Intel Xeon 6975P-C).", "r²SCAN+SOC single point with density of states (16 atoms, 54 k-points, 432-point k-mesh for the density of states): 4 s on one H100 GPU.", "Together these used 28 vCPU-minutes and 4 s of an H100."]}}